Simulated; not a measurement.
{"formula": "Re2C", "space_group": "P6_3/mmc", "property": "the elastic constants, and the bulk, shear and Young's moduli", "method": {"name": "small strains, starting from the crystal as relaxed in PBE+D3", "program": "our DFT code", "run_in": "PBE+D3", "as_run": ["Our DFT code strained the relaxed crystal, in PBE+D3."], "in_general": "The cell is strained slightly along each independent direction, its atoms are relaxed, and the elastic constants are read from the stresses, in the ground state's own method and magnetic order. The moduli are Hill's means for a dense polycrystal at 0 K. They say how a perfect crystal gives at first, and nothing of when it yields or breaks. Our DFT code, VASP or ABINIT gives the forces and stresses, and our own scripts fit the constants to them. Outside our DFT code they also relax the atoms, and they correct VASP's stress for its cutoff."}, "notes": ["Our DFT code strained the relaxed crystal, in PBE+D3."], "values": {"bulk_modulus_in_GPa": 421, "shear_modulus_in_GPa": 280, "Young's_modulus_in_GPa": 688}, "structure": {"cell": {"a": 2.84, "c": 9.849}, "sites": [["Re", "4f", "1/3", "2/3", 0.6084], ["C", "2c", "1/3", "2/3", 0.25]], "relaxed_in": "PBE+D3", "starting_structure": "a calculated one from the Materials Project"}, "notes_on_the_results": {"notes": ["Elastic constants in GPa (atoms relaxed under strains of about 2%, x along a and y in the plane of a and b): C₁₁ = 760, C₁₂ = 233, C₁₃ = 209, C₃₃ = 979, C₄₄ = 266.", "A polycrystal, by Hill's mean: bulk modulus 421 GPa, shear modulus 280 GPa, Young's modulus 688 GPa, Poisson's ratio 0.23."]}, "run_times": {"this_calculation": ["Our DFT code, PBE+D3 relaxation in a fixed cell for the elastic constants, 4 runs (6 atoms, 4,032 k-points): from 4 s (3 steps) to 25 s (5 steps) on 16 vCPUs (AMD EPYC), summing to 64 s."]}}